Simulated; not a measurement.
{"formula": "NaGaO2", "space_group": "Pna2_1", "property": "point defect", "of": {"defect": "Na on Ga's site"}, "method": {"name": "HSE06 supercell at one k-point, with the atoms held where r²SCAN left them after a search in PBEsol, and corrected for its size", "program": "VASP 6.6.1, with our DFT code for the band gap and the permittivities, and pydefect 0.10.1 for the correction", "known_error": "This sort of defect wasn't checked systematically, but donors' levels deeper than 0.1 eV were 0.3 eV from measured ones on average, and anion vacancies' 0.5 eV; it binds localised holes less deeply than our study in r²SCAN, by up to 2 eV in the widest gaps."}, "notes": ["Charges from +4 to −2 were calculated, in a supercell of 64 atoms whose images lie 10.5 Å apart. There, at one mean-value k-point, away from Γ, VASP relaxed 28 defect structures with PBEsol, and then, with r²SCAN, the best at each charge that the defect held. A relaxation stops, often at its first step in the second functional, once it is predicted to gain under 4 meV more in the first or 8 meV in the second, and that gain is counted. One that runs out of steps may have up to 50 meV left. The size correction (after Kumagai and Oba) uses a static permittivity of 5.3 to 6.8 by axis.", "The remaining notes are on the crystal's structure and ground state.", "The gap in r²SCAN is typically 20 to 30% too narrow, by our tests."], "caution": "Some of these results are doubtful; see the notes after them.", "values": {"host_band_gap_eV": 4.66, "stable_charges": null, "transition_levels": [{"charges": "+3/+2", "above_valence_band_eV": null, "below_conduction_band_eV": null}, {"charges": "+2/+1", "above_valence_band_eV": null, "below_conduction_band_eV": null}, {"charges": "+1/-1", "above_valence_band_eV": null, "below_conduction_band_eV": null}, {"charges": "-1/-2", "above_valence_band_eV": 2.63, "below_conduction_band_eV": 2.03}]}, "structure": {"cell": {"a": 5.516, "b": 7.189, "c": 5.284}, "sites": [["Na", "4a", 0.0673, 0.1225, 0], ["Ga", "4a", 0.0639, 0.6262, 0.0159], ["O", "4a", 0.0398, 0.5888, 0.3617], ["O", "4a", 0.1124, 0.1632, 0.4353]], "relaxed_in": "r²SCAN", "starting_structure": "a measured one from the Crystallography Open Database"}, "ground_state": {"method": "r²SCAN", "program": "our DFT code", "energy_above_hull_meV_per_atom": 0, "magnetic_order": "none"}, "notes_on_the_results": {"notes": ["VASP then ran HSE06 on five of the defect's structures and on the perfect cell, with the atoms held. Those are the states that were stable in r²SCAN or might become so, and the hybrid hasn't tested any other charge. The valence-band top is the perfect cell's highest level, moved by r²SCAN's step from its k-point to the true top, and the gap of 4.7 eV is HSE06's by our DFT code.", "As the Fermi level rises through the gap, the defect's charge seems to go from +3 to +2, then +1, then −1, then −2. (+3/+2) isn't settled, and came out 0.19 eV above the valence-band top and 4.47 eV below the conduction-band bottom. (+2/+1) isn't settled, and came out 1.11 eV above the valence-band top and 3.55 eV below the conduction-band bottom. (+1/−1) isn't settled: at a charge of 0, a further hole may well be held like the one before it, but this method can't show by how much. Whatever that state's energy, the charges +1 and −1 cross 1.62 eV above the valence-band top and 3.04 eV below the conduction-band bottom, so the acceptor level is at least that deep. The charge of +1 may not be stable at all, since the state at a charge of 0 may lie lower. (−1/−2) lies 2.63 eV above the valence-band top and 2.03 eV below the conduction-band bottom.", "Counting from the valence-band top, the study from r²SCAN's energies, in the same gap, has (+3/+2) at 0.27 eV; (+2/+1) at 0.70 eV; (+1/−1) unsettled at 1.18 eV; (−1/−2) at 3.44 eV. That study's energy at a charge of −1 isn't plain r²SCAN's, whose self-interaction tends to spread a carrier. The trapped hole's energy is taken from its orbital, as calculated in the same structure without that carrier. Not all of that study's levels are settled.", "At a charge of −2, it has 4 O at 2.13 to 2.16 Å, where Ga had 4 O at 1.85 Å. At a charge of −1, with one unpaired electron and 76% of the atoms' spin on one O, it has 4 O at 2.11 to 2.22 Å, where Ga had 4 O at 1.85 Å. At a charge of +1, with one unpaired electron and 71% of the atoms' spin on two O, it has 4 O at 2.11 to 2.39 Å, where Ga had 4 O at 1.85 Å (of which 1 O is now 3.05 Å away), and lies 1.0 Å off the site, and one O atom has moved 1.6 Å off its site, and two O have formed a bond of 1.41 Å. At a charge of +2, it has 3 O at 2.12 to 2.39 Å, where Ga had 4 O at 1.85 Å (of which 2 O are now 3.00 to 3.37 Å away), and lies 1.5 Å off the site, and one O atom has moved 2.0 Å off its site, and two O have formed a bond of 1.43 Å. At a charge of +3, with one unpaired electron and 73% of the atoms' spin on one O, it has 5 O at 2.25 to 2.64 Å, where Ga had 4 O at 1.85 Å (of which 2 O are now 3.43 to 3.73 Å away), and lies 2.1 Å off the site, and one O atom has moved 2.0 Å off its site, and two O have formed a bond of 1.39 Å.", "At a charge of +1, HSE06 leaves a force of 2.0 eV/Å, net of any in the perfect cell, on an atom, so that state might gain up to some tenths of an eV by relaxing. With self-interaction taken out, the study in r²SCAN traps a hole 3.44 eV from the valence-band top, at a charge of −1. Methods can differ by half an eV or more on such a carrier, even on one structure.", "That near the valence-band top, and at so high a charge, (+3/+2) may not lie in the gap at all, given the error of the correction for the cell's size.", "At a charge of +3 it has moved so far that it is really an interstitial beside a vacancy. This Na has no valence electron left to give once the defect's charge is −2, so at +2 the further holes are on the host's atoms. Only the nearest neighbours are listed, so longer bonds may be left out.", "HSE06 often makes so wide a gap too narrow, by a few tenths of an eV or, in the widest, by over 2 eV, so levels may lie further from one edge or both than is given, and one just inside the true gap may be missed."]}, "run_times": {"this_property": ["Our DFT code, r²SCAN single point (16 atoms, 48 k-points): 7 s on 4 vCPUs (AMD EPYC).", "Our DFT code, HSE06 single point with band energies (16 atoms, 36 k-points, bands at 1 k-point): 28 s on 16 vCPUs (Intel Xeon).", "Our DFT code, r²SCAN single point with band energies (16 atoms, 96 k-points, bands at 4 k-points): 17 s on 4 vCPUs (Intel Xeon 6975P-C).", "Our DFT code, r²SCAN DFPT Γ-point phonons, permittivity and Born charges with their ground state (16 atoms, 48 k-points, further k-points of its own for the field's response): 1.7 min on 4 vCPUs (Intel Xeon 6975P-C).", "pydefect, finite-size charge corrections, 40 runs: 2 to 4 s each on 4 vCPUs, summing to 98 s.", "Its runs, timed or not, include those on the perfect crystal, and the semilocal search for the defect's structures."]}}